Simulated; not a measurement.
{"formula": "Ca2NiPt4Ga3", "space_group": "P-4m2", "property": "relaxed structure and formation energy", "method": {"name": "r²SCAN", "program": "our DFT code", "known_error": "On magnetic metals in our tests, it missed measured formation enthalpies by 0.08 eV per atom and volumes by 2% on average. Its competing phases and elements may have used any of our builds. Put on one zero, their energies agreed within 0.13 meV per atom in nine of ten, but about one magnetic run in fifty ended in another state."}, "notes": ["A learned potential took the relaxation's first steps, and DFT finished it. No distortion of lower symmetry was looked for, except any that an order of spins or orbitals brings, so the crystal may be unstable against one.", "The values with spin–orbit coupling rest on a further run, with no atom moved and the spins started along c. All the others leave it out. In our tests on six compounds, our DFT code and VASP differed by 0.01 eV per atom on average in the coupling's effect on the formation energy.", "The hull is built from a list of measured and predicted phases of these elements, in the same method. Most of those were relaxed by a learned potential and then loosely by DFT, which in a few left the potential's cell as it was.", "In our tests the cohesive energies of 22 transition metals missed by 0.4 eV per atom on average, and a compound carries its elements' errors in proportion.", "The states at the Fermi level are averaged over about 0.1 eV.", "A label such as Pt1 counts that element's sites, in the structure's order.", "The formation energy is relative to fcc Ca, ferromagnetic fcc Ni, fcc Pt and α-Ga.", "Our list of phases has no other structure of this formula, so none was compared."], "caution": "Some of these results are doubtful; see the notes after them.", "values": {"formation_energy_eV_per_atom": -0.84, "energy_above_hull_meV_per_atom": 54, "cohesive_energy_eV_per_atom": 4.85, "band_gap_eV": 0.0, "states_at_fermi_level_per_eV_per_atom": 0.48, "unenhanced_sommerfeld_coefficient_mJ_per_K2_per_mol_of_atoms": 1.14, "density_g_per_cm3": 10.39, "volume_Å3_per_atom": 18.03, "magnetic_order": "ferromagnetic", "kind_of_order_is_decided_in_this_method": false, "net_moment_μB_per_formula_unit": 0.2, "formation_energy_with_spin_orbit_eV_per_atom": -0.817, "band_gap_with_spin_orbit_eV": 0.0, "states_at_fermi_level_with_spin_orbit_per_eV_per_atom": 0.49, "dimensions_of_bonding": 3, "is_polar": false, "nearest_neighbours_Å": {"Pt–Ga": 2.44, "Ni–Pt": 2.52, "Ca–Pt": 3.1}, "neighbours": {"Ca": "8 Pt (4 at 3.10 and 4 at 3.46 Å), 6 Ga (4 at 3.18 and 2 at 3.31 Å) and 2 Ni at 3.31 Å", "Ni": "4 Pt at 2.52 Å, 4 Ga at 2.89 Å and 4 Ca at 3.31 Å [distorted cuboctahedron]", "Pt1 and Pt2": "4 Ga at 2.52 Å, 4 Pt at 2.89 Å and 4 Ca at 3.46 Å [distorted cuboctahedron]", "Pt3": "3 Ga (1 at 2.44 and 2 at 2.52 Å), 2 Ni at 2.52 Å and 4 Ca at 3.10 Å", "Ga1": "4 Pt at 2.52 Å, 4 Ni at 2.89 Å and 4 Ca at 3.31 Å [distorted cuboctahedron]", "Ga2": "5 Pt (1 at 2.44 and 4 at 2.52 Å) and 4 Ca at 3.18 Å"}, "lowest_mixture_of_other_formulas": [{"formula": "CaPt2Ga", "space_group": "R-3m", "share_of_atoms": 0.64, "formation_energy_eV_per_atom": -1.009, "structure_is_by_analogy": true}, {"formula": "CaPt2Ga2", "space_group": "P4/nmm", "share_of_atoms": 0.2, "formation_energy_eV_per_atom": -0.955, "structure_is_from": "OQMD"}, {"formula": "Ni5Ga3", "space_group": "Cmmm", "share_of_atoms": 0.16, "formation_energy_eV_per_atom": -0.359, "structure_is_from": "the Materials Project"}], "energy_above_that_mixture_meV_per_atom": 54}, "structure": {"cell": {"a": 4.088, "c": 10.789}, "sites": [["Ca", "2g", 0, 0.5, 0.2409], ["Ni", "1a", 0, 0, 0], ["Pt", "1c", 0.5, 0.5, 0.5], ["Pt", "1d", 0, 0, 0.5], ["Pt", "2g", 0, 0.5, 0.8626], ["Ga", "1b", 0.5, 0.5, 0], ["Ga", "2g", 0, 0.5, 0.6361]], "relaxed_in": "r²SCAN", "before_relaxation": {"source": "a calculated one from the Alexandria database", "space_group": "P-4m2", "cell": {"a": 4.115, "c": 10.958}, "sites": [["Ca", "2g", 0, 0.5, 0.2405], ["Ni", "1a", 0, 0, 0], ["Pt", "1c", 0.5, 0.5, 0.5], ["Pt", "1d", 0, 0, 0.5], ["Pt", "2g", 0, 0.5, 0.861], ["Ga", "1b", 0.5, 0.5, 0], ["Ga", "2g", 0, 0.5, 0.636]]}}, "notes_on_the_results": {"notes": ["The magnetic order is undecided, since the lowest states are too close to rank with confidence. DFT often gives a metal weak moments that the real one lacks, so this one's may not be real."]}, "run_times": {"relaxation_and_ground_state": ["The learned potential PET-OMat, first guess at the structure, which DFT may not use (10 atoms): 6 s on 4 vCPUs (AMD EPYC).", "Our DFT code, r²SCAN single point, 10 runs (10 atoms): from 8 s (196 k-points, light settings) to 40 s (486 k-points, spin-polarised) on 4 vCPUs (AMD EPYC), summing to 3.5 min.", "Our DFT code, r²SCAN single point, 5 runs (20 atoms, spin-polarised, light settings): from 30 s (108 k-points) to 63 s (98 k-points) on 16 vCPUs (AMD EPYC), summing to 3.4 min.", "Our DFT code, r²SCAN relaxation, 2 runs (10 atoms, 196 k-points, spin-polarised, 6 steps): 20 to 24 s each on 16 vCPUs (AMD EPYC).", "Our DFT code, r²SCAN single point with band energies (10 atoms, 486 k-points, bands at 126 k-points, spin-polarised): 32 s on 16 vCPUs (AMD EPYC).", "Our DFT code, r²SCAN single point with density of states, 2 runs (10 atoms, 147 k-points, 1,176-point k-mesh for the density of states, spin-polarised): 20 to 27 s each on 16 vCPUs (AMD EPYC).", "Our DFT code, r²SCAN+SOC single point with density of states (10 atoms, 147 k-points, 1,176-point k-mesh for the density of states): 60 s on 16 vCPUs (AMD EPYC).", "Together these used 2.0 vCPU-hours."]}}